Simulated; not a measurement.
{"formula": "La5YP6", "space_group": "C2/m", "property": "optical response and colour of a metal", "method": {"name": "r²SCAN+rVV10", "program": "dft", "known_error": "In our tests on 21 metals, its reflectance near 633 nm missed the measured one by 4 percentage points in the median, but by 19 to 28 in copper, TiN and AuAl₂, and in an earlier test by 38 in VN."}, "notes": ["The spectrum is that of independent particles, without local fields or spin–orbit coupling. The free electrons' damping isn't calculated, but taken as 0.1 eV. The transitions between bands are smeared by 0.1 eV, and their lifetimes, which would smooth peaks and dips, are left out.", "A reflectance is a flat surface's at normal incidence, and the colour is that of its mirror reflection in daylight. They and ε are means over polarisations. The film is free-standing and has that mean ε, and the sunlight is AM1.5G. The sphere is far smaller than the wavelength, and a value for a range is a mean over photon energy. The dip is the lowest clear local minimum from 390 to 750 nm, and its place is only rough.", "r²SCAN+rVV10 misplaces the f levels of La, so the transitions from or to them are unreliable."], "caution": "Some of these results are doubtful; see the notes after them.", "structure": {"cell": {"a": 7.336, "b": 12.705, "c": 7.335, "beta": 109.48}, "sites": [["La", "2a", 0, 0, 0], ["La", "4g", 0, 0.3326, 0], ["La", "4h", 0, 0.1664, 0.5], ["Y", "2d", 0, 0.5, 0.5], ["P", "4i", 0.2566, 0, 0.7458], ["P", "8j", 0.2445, 0.3372, 0.7452]], "relaxed_in": "r²SCAN+rVV10", "starting_structure": "a calculated one from the Alexandria database"}, "values": {"unscreened_plasma_energy_of_free_electrons_eV": null, "polarisation_of_plasmon_and_onset": "none, as they are those of the mean ε", "lowest_plasmon_eV": null, "interband_onset_eV": null, "reflectance_percent": {"450 nm": 31, "550 nm": 31, "633 nm": 34, "650 nm": 34}, "permittivity_at_633_nm": {"ε1": 8.2, "ε2": 8.4}, "dip_in_reflectance": {"wavelength_nm": 480, "reflectance_percent": 30}, "interband_ε2": {"0.5 eV": 10, "0.75 eV": 10, "1 eV": 9.3, "1.25 eV": 8.5, "1.5 eV": 8.2, "2 eV": 8.3, "3 eV": 7.9, "5 eV": 7.6}, "colour_CIELAB": {"L*": 63, "a*": 3, "b*": 1, "C*": 3}, "sunlight_absorbed_by_an_opaque_piece_percent": 66, "daylight_through_a_10_nm_film_percent": 47, "width_of_hyperbolic_range_eV": 0.0, "absorption_of_a_small_sphere_in_water_um2_per_um3": {"400 to 700 nm": 10, "700 to 1350 nm": 4.7}, "mean_interband_ε2_from_800_to_2500_nm": 9.3}, "ground_state": {"method": "r²SCAN+rVV10", "program": "dft", "energy_above_hull_meV_per_atom": 15, "magnetic_order": "none"}, "notes_on_the_results": {"notes": ["In this method it is a semimetal, whose few free carriers depend on how the Fermi level is smeared. Their plasma energy comes out about 0.6 eV, which is too rough to count as a value, and the plasmon gets none either.", "Up to 8 eV, the mean ε₂ of the transitions between bands has local peaks of 11 at 0.6 eV, 11 at 4.2 eV and 8.8 at 6.5 eV. It is already over 1 at 0.3 eV, the lowest energy that is looked at, so no onset is given.", "The absorption of a small sphere of it in water has no strong, clear peak between 0.5 and 5 eV, but rises to 52 μm² per μm³ by 5 eV. The sphere's plasmon needs ε₁ near −3.5 and a small ε₂.", "From 6.51 eV to 6.58 eV, ε₁ is negative for one polarisation and positive for another. But to count as hyperbolic it has to be larger in size than ε₂ in both, and no such range is 0.05 eV wide. Within that stretch it comes nearest at 6.54 eV, where ε is −0.26 + 9.1i along b and 0.22 + 8.6i perpendicular to the ab plane.", "The remaining notes are on the crystal's structure and ground state.", "The ground state's bands, in r²SCAN+rVV10, touch or overlap only slightly, and that functional can close a real gap."]}, "run_times": {"this_property": ["r²SCAN+rVV10 single point with independent-particle optics (12 atoms, 192 k-points, 203 bands, k·p interpolation between the k-points): 77 s on 16 vCPUs (AMD EPYC)."]}}